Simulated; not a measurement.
{"formula": "BaUTe6", "space_group": "P2_1/c", "property": "magnetic ground state among collinear orders", "method": {"name": "r²SCAN+rVV10", "program": "dft", "known_error": "On compounds of Ce, Yb and the actinides in our tests, it told rightly whether a magnet has a net moment or is an antiferromagnet in 29 of 41, and gave moments to 30 of 43 that have no magnetic order. Its competing phases and elements may have used any of our builds. Put on one zero, their energies agreed within 0.13 meV per atom in nine of ten, but about one magnetic run in fifty ended in another state."}, "notes": ["The moments are spins alone, and a site's is that within a sphere whose radius is about 0.4 of its atom's shortest bond.", "A label such as Te1 counts that element's sites, in the structure's order.", "The values with spin–orbit coupling rest on a further run, with no atom moved and the spins started along c. All the others leave it out. A small change in an actinide's spin doesn't show that the coupling matters little.", "A partly filled 5f shell has several states in r²SCAN, and a calculation can end in one that is up to 0.1 eV per atom above the lowest, with another gap and another ranking of the magnetic orders.", "The moments on uranium are the spins alone, without the orbital moment, which opposes the spin and is usually as large or larger. The real moments on uranium, and their order, may be quite different, or they may vanish."], "caution": "Some of these results are doubtful; see the notes after them.", "structure": {"cell": {"a": 8.932, "b": 15.152, "c": 8.129, "beta": 91.77}, "sites": [["Ba", "4e", 0.2385, 0.0912, 0.2704], ["U", "4e", 0.2734, 0.7486, 0.6154], ["Te", "4e", 0.0006, 0.7357, 0.8552], ["Te", "4e", 0.0264, 0.6006, 0.6126], ["Te", "4e", 0.1757, 0.5507, 0.1144], ["Te", "4e", 0.3897, 0.6023, 0.3663], ["Te", "4e", 0.3903, 0.1929, 0.8733], ["Te", "4e", 0.4232, 0.6133, 0.8734]], "relaxed_in": "r²SCAN+rVV10", "starting_structure": "a calculated one from the Materials Project"}, "values": {"magnetic_order": "antiferromagnetic", "kind_of_order_is_decided_in_this_method": true, "net_moment_μB_per_formula_unit": 0.0, "site_moments_μB": {"U": [2.17, -2.17], "Te1": [0.04, -0.04], "Te4": [0.04, -0.04], "Te5": [0.04, -0.04], "Te6": [0.04, -0.04]}, "with_spin_orbit": {"sizes_of_spin_moments_μB": {"U": 2.01}}, "without_it_on_the_same_k_points": {"sizes_of_spin_moments_μB": {"U": 2.17}}}, "ground_state": {"method": "r²SCAN+rVV10", "program": "dft", "energy_above_hull_meV_per_atom": 11}, "notes_on_the_results": {"notes": ["By their coarse meshes of k-points, the list's energies can be several meV off.", "Spins are parallel out to 8.13 Å, and opposed in all of the U–U pairs at 8.78 Å and in all at 8.83 Å. The spins form (100) layers 4.0 to 4.9 Å apart, two up and two down.", "This is the lowest state found from 14 collinear starts. The list's distances and energies, per U, are from rougher runs with fewer k-points, on the structure relaxed from parallel spins. With the full k-points, and relaxed only where that promised a gain, this state lies 3.5 meV per U below parallel spins. Relaxing this order promised next to no gain, so its structure is the one to which the parallel start relaxed. The list leaves out further states, from +23 up.", "The ground state's band edges weren't searched for again with spin–orbit coupling, so its gap with that may be too wide.", "In r²SCAN+rVV10, a gap as narrow as this crystal's is often half the real one, or less."]}}